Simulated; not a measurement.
{"subject": "A step of wet etching: the Ge–Ge bond of Ge(OH)–Ge at a corner of a ten-atom cage cut from germanium and capped with H, as on a (111) face, attacked in water by HF₂⁻, with 3 further water molecules", "context": "The cluster is a free molecule that stands for one site of germanium, with no lattice to hold it. The etchant is met in buffered and dilute HF. Clusters and etchants are crossed systematically, so this needn't be a workable etch, and one step's rate isn't a film's etch rate.", "cluster_smiles": "[OH][Ge:1]12[GeH2][GeH]3[GeH2][GeH]([GeH2][GeH]([GeH2]3)[GeH2:2]1)[GeH2]2", "etchant_smiles": "[F-:3].F", "numbered_atoms": "1 is the centre, 2 leaves it, and 3 or an atom like it attacks. Protons on N, O, S and halogens are free to move, so the names are of the starting forms.", "total_charge": -1, "method": {"search": "A learned potential (OrbMol-v2), with a correction for the solvent that we fitted to DFT, searched at random for the complexes, intermediates and saddles, with protons passing directly or by way of the other molecules. It kept only paths on which the named etchant breaks the named bond, though a water may bind the centre too, and which leave the cluster's other bonds whole. So an attack by another of the molecules, on another bond or on a capping group may be faster. Most of that search ran on a quicker network that we taught to copy the potential, which then refined the lowest. All structures are closed shells, so no path by way of radicals, or of the solid's own electrons and holes, was searched.", "structures_and_vibrations": "B3LYP-D4 in PySCF, in a C-PCM continuum of water with SMD's radii (but at least 2 Å for metals), then converged the lowest candidates, followed each saddle downhill to both its ends by relaxations in short steps, and gave the vibrations, by differences of its forces. Its basis is def2-SVP on H to F, and def2-TZVP on heavier atoms without the main groups' f functions, with diffuse functions on N, chalcogens and halogens. Every structure, vibration and energy here is from DFT or beyond. ", "energies": "Final energies are single points by PySCF, in the def2-TZVPD basis with density fitting, in SMD's continuum of water at 25 °C, with SMD18's radii for Br and I and at least 2 Å for each metal. Elements past Kr have def2's scalar-relativistic core potentials, and there is no other relativity, no spin–orbit coupling and no counterpoise correction. The second continuum is C-PCM, with 1.2 times the van der Waals radii (1.32 Å for H, and at least 2.4 Å for metals) and no surface tensions. The values in a vacuum are on the same structures. There most ions with two or more negative charges don't bind their last electrons, which only the basis holds in.", "charges_and_bond_orders": "Charges, Wiberg's bond orders (both in intrinsic atomic orbitals) and frontier levels are ωB97M-V's in SMD. Atoms are numbered by their lines in that point's own structure, and angles are in degrees.", "free_energies": "A free energy adds to each method's energy the zero-point and thermal terms of a rigid rotor and harmonic oscillator, with Grimme's free-rotor entropy for soft modes, at 1 mol/L. Each state is the lowest arrangement that was found for it, with no symmetry number or entropy of conformers, so values are for one bond. Changes of conformer and of hydrogen bonds, the moves of protons away from an intermediate's centre or within the reactants' and products' complexes, and a metal's uptake of water are all taken to be fast.", "barriers_and_rates": "The barrier is the largest rise in free energy along the path, from the separate reactants, their complex, or any intermediate that is reached before that rise's top. B3LYP-D4, with estimated thermal terms, judges which minima off the path are so reached. But where such a minimum seemed deep enough to raise the barrier, and its way in lay within about 30 kJ/mol of that top, ωB97M-V at 25 °C settles it for all methods. Every method's barrier is along the path that is lowest by ωB97M-V, which needn't be its own lowest. Rates are Eyring's, with no tunnelling or recrossing. The continuum is that of pure water at 25 °C at every temperature, which is a rough stand-in for a hot or concentrated bath, and its own entropy is counted in the energy. Bringing molecules together costs a gas's entropy here, so a barrier from the separate reactants probably grows too fast with temperature, by roughly 15 kJ/mol in 100 K, and these rates give no reliable activation energy."}, "known_errors": "These calculations missed their check against measurements, in every method. On 31 measured rates of molecules in water, ωB97M-V's barriers are 13 kJ/mol (17%) off on average, which is over a hundredfold in rate. It orders 49 of 53 clearly different pairs of molecules' rates rightly, but its differences are about as far off as the measured ones are large. Against 19 etch rates of Si, Ge and their compounds, each taken as one site's barrier, it's 27 kJ/mol (30%) off, and orders only 16 of 21 clear pairs rightly, so it doesn't predict selectivities. Its 22 activation energies are 30 kJ/mol (51%) too low on average. No molecule tested an oxidation, fluoride's attack on Si, or any bond of Si or Ge but Si–O, and nothing tested HfO₂, ZrO₂, a low-k film or any III–V compound but AlN. For bonds of Ge, ωB97M-V rightly makes SiGe slower than Si in TMAH, but with a barrier 40 kJ/mol (46%) too high. That of Ge in H₂O₂ is 57 (83%) too high, which wrongly makes it slower than Si there, though it really etches far faster. In our own tests, three new searches in place of the one, with an earlier and less thorough way of following them up, moved 102 barriers by 4 kJ/mol (6%) on average, 13 of them by over 10, and by at most 26. Converging and vibrating the structures again in a triple-zeta basis on every atom moved 21 smaller cases' barriers by 1.2 kJ/mol (1.4%) on average, and by at most 4. The forces leave out the grid's response. Adding it, on a finer grid, moved 34 structures' free energies by 0.3 kJ/mol on average (0.4% of a typical barrier), and by at most 3.", "separate_reactants": {"about": "The zero of every level is the cluster alone at 1 mol/L, and the etchant together with its waters at 1 mol/L, each in the continuum. The etchant's waters are arranged as in a further search, for forms with fewer hydrogen bonds, whose softer vibrations lower the free energy. ", "cluster": {"centre": "Ge2", "centre's_charge": 0.48, "centre's_neighbours": [{"atoms": "Ge2–Ge10", "group": "GeH₂(Ge), which leaves", "length_ang": 2.448, "bond_order": 0.95, "charge": 0.14}, {"atoms": "Ge2–O1", "group": "OH", "length_ang": 1.857, "bond_order": 0.73, "charge": -0.88, "hydrogen_bonds_accepted": 0, "angle_from_the_leaving_atom": 110}, {"atoms": "Ge2–Ge3", "group": "GeH₂(Ge)", "length_ang": 2.441, "bond_order": 0.97, "charge": 0.16, "angle_from_the_leaving_atom": 111}, {"atoms": "Ge2–Ge11", "group": "GeH₂(Ge)", "length_ang": 2.448, "bond_order": 0.95, "charge": 0.14, "angle_from_the_leaving_atom": 110}], "highest_filled_eV": -8.569, "lowest_empty_eV": 0.676}, "etchant_with_its_waters": {"molecules": "HF₂⁻ + 3 H₂O", "highest_filled_eV": -11.33, "imaginary_modes_counted_as_real_per_cm": ["52i"]}}, "mechanism": "associative: the centre takes a new group, and the bond breaks afterwards", "lowest_path_found": [{"point": "the reactants' complex", "molecules": "Ge₁₀H₁₆O + HF₂⁻ + 3 H₂O", "free_energy_at_25_C_kJ_per_mol": {"ωB97M-V": 30.7, "PBE0-D3(BJ)": 25.7, "r²SCAN-D4": 25.1, "LC-ωPBE-D3(BJ)": 30.0, "ωB97M-V in C-PCM": 34.3}, "energy_without_thermal_terms_by_ωB97M-V_kJ_per_mol": -40.5, "centre": "Ge2", "centre's_charge": 0.45, "centre's_neighbours": [{"atoms": "Ge2–Ge10", "group": "GeH₂(Ge), which leaves", "length_ang": 2.445, "bond_order": 0.95, "charge": 0.15}, {"atoms": "Ge2–O1", "group": "OH", "length_ang": 1.86, "bond_order": 0.71, "charge": -0.81, "hydrogen_bonds_accepted": 2, "angle_from_the_leaving_atom": 108}, {"atoms": "Ge2–Ge3", "group": "GeH₂(Ge)", "length_ang": 2.439, "bond_order": 0.97, "charge": 0.16, "angle_from_the_leaving_atom": 111}, {"atoms": "Ge2–Ge11", "group": "GeH₂(Ge)", "length_ang": 2.446, "bond_order": 0.95, "charge": 0.15, "angle_from_the_leaving_atom": 110}]}, {"point": "saddle 1", "what": "Between the two ends of its descents, Ge2–F13 forms and H36 moves from F12 to O1.", "unstable_mode_per_cm": "38i", "that_mode_mostly_changes": ["Ge2–F13"], "free_energy_at_25_C_kJ_per_mol": {"ωB97M-V": 105.3, "PBE0-D3(BJ)": 106.0, "r²SCAN-D4": 94.9, "LC-ωPBE-D3(BJ)": 117.2, "ωB97M-V in C-PCM": 105.6}, "energy_without_thermal_terms_by_ωB97M-V_kJ_per_mol": 28.0, "centre": "Ge2", "centre's_charge": 0.56, "centre's_neighbours": [{"atoms": "Ge2–Ge10", "group": "GeH₂(Ge), which leaves", "length_ang": 2.521, "bond_order": 0.87, "charge": 0.04}, {"atoms": "Ge2–O1", "group": "OH₂", "length_ang": 1.965, "bond_order": 0.55, "charge": -0.69, "hydrogen_bonds_accepted": 0, "angle_from_the_leaving_atom": 93}, {"atoms": "Ge2–Ge3", "group": "GeH₂(Ge)", "length_ang": 2.446, "bond_order": 0.95, "charge": 0.18, "angle_from_the_leaving_atom": 101}, {"atoms": "Ge2–Ge11", "group": "GeH₂(Ge)", "length_ang": 2.446, "bond_order": 0.95, "charge": 0.18, "angle_from_the_leaving_atom": 100}, {"atoms": "Ge2–F13", "group": "F", "length_ang": 2.256, "bond_order": 0.2, "charge": -0.72, "hydrogen_bonds_accepted": 1, "angle_from_the_leaving_atom": 170}], "other_changing_bonds": [{"atoms": "O1–H36", "length_ang": 1.127, "bond_order": 0.5}, {"atoms": "F12–H36", "length_ang": 1.236, "bond_order": 0.33}]}, {"point": "intermediate 1", "what": "an adduct", "molecules": "Ge₁₀H₁₇OF + F⁻ + 3 H₂O", "free_energy_at_25_C_kJ_per_mol": {"ωB97M-V": 103.1, "PBE0-D3(BJ)": 103.3, "r²SCAN-D4": 91.8, "LC-ωPBE-D3(BJ)": 116.2, "ωB97M-V in C-PCM": 101.7}, "energy_without_thermal_terms_by_ωB97M-V_kJ_per_mol": 27.2, "centre": "Ge2", "centre's_charge": 0.58, "centre's_neighbours": [{"atoms": "Ge2–Ge10", "group": "GeH₂(Ge), which leaves", "length_ang": 2.536, "bond_order": 0.85, "charge": 0.03}, {"atoms": "Ge2–O1", "group": "OH₂", "length_ang": 1.991, "bond_order": 0.52, "charge": -0.69, "hydrogen_bonds_accepted": 0, "angle_from_the_leaving_atom": 91}, {"atoms": "Ge2–Ge3", "group": "GeH₂(Ge)", "length_ang": 2.449, "bond_order": 0.95, "charge": 0.17, "angle_from_the_leaving_atom": 101}, {"atoms": "Ge2–Ge11", "group": "GeH₂(Ge)", "length_ang": 2.451, "bond_order": 0.94, "charge": 0.17, "angle_from_the_leaving_atom": 99}, {"atoms": "Ge2–F13", "group": "F", "length_ang": 2.138, "bond_order": 0.26, "charge": -0.69, "hydrogen_bonds_accepted": 1, "angle_from_the_leaving_atom": 168}]}, {"point": "held point 1", "what": "No lower saddle was found for this part, in which Ge2–Ge10 breaks and H36 moves from O1 to F12. In its place this is the structure relaxed with Ge2–Ge10 held apart, from which DFT falls to the bonded side when it's let go.", "force_left_on_that_bond_eV_per_ang": 0.09, "free_energy_at_25_C_kJ_per_mol": {"ωB97M-V": 124.0, "PBE0-D3(BJ)": 129.1, "r²SCAN-D4": 118.2, "LC-ωPBE-D3(BJ)": 153.6, "ωB97M-V in C-PCM": 111.3}, "energy_without_thermal_terms_by_ωB97M-V_kJ_per_mol": 50.9, "centre": "Ge2", "centre's_charge": 0.94, "centre's_neighbours": [{"atoms": "Ge2–Ge10", "group": "GeH₂(Ge), which leaves", "length_ang": 3.997, "bond_order": 0.04, "charge": -0.38}, {"atoms": "Ge2–O1", "group": "OH", "length_ang": 1.851, "bond_order": 0.7, "charge": -0.78, "hydrogen_bonds_accepted": 1, "angle_from_the_leaving_atom": 86}, {"atoms": "Ge2–Ge3", "group": "GeH₂(Ge)", "length_ang": 2.459, "bond_order": 0.93, "charge": 0.16, "angle_from_the_leaving_atom": 77}, {"atoms": "Ge2–Ge11", "group": "GeH₂(Ge)", "length_ang": 2.455, "bond_order": 0.93, "charge": 0.15, "angle_from_the_leaving_atom": 75}, {"atoms": "Ge2–F13", "group": "F", "length_ang": 1.828, "bond_order": 0.57, "charge": -0.61, "hydrogen_bonds_accepted": 0, "angle_from_the_leaving_atom": 177}]}, {"point": "intermediate 2", "what": "an intermediate with the bond broken and a new group on the centre", "molecules": "Ge₁₀H₁₆OF⁻ + HF + 3 H₂O", "free_energy_at_25_C_kJ_per_mol": {"ωB97M-V": 116.9, "PBE0-D3(BJ)": 119.3, "r²SCAN-D4": 108.7, "LC-ωPBE-D3(BJ)": 145.9, "ωB97M-V in C-PCM": 103.2}, "energy_without_thermal_terms_by_ωB97M-V_kJ_per_mol": 43.8, "centre": "Ge2", "centre's_charge": 0.91, "centre's_neighbours": [{"atoms": "Ge2–Ge10", "group": "GeH₂(Ge), which leaves", "length_ang": 3.881, "bond_order": 0.05, "charge": -0.31}, {"atoms": "Ge2–O1", "group": "OH", "length_ang": 1.851, "bond_order": 0.69, "charge": -0.78, "hydrogen_bonds_accepted": 1, "angle_from_the_leaving_atom": 78}, {"atoms": "Ge2–Ge3", "group": "GeH₂(Ge)", "length_ang": 2.455, "bond_order": 0.93, "charge": 0.16, "angle_from_the_leaving_atom": 79}, {"atoms": "Ge2–Ge11", "group": "GeH₂(Ge)", "length_ang": 2.454, "bond_order": 0.93, "charge": 0.17, "angle_from_the_leaving_atom": 84}, {"atoms": "Ge2–F13", "group": "F", "length_ang": 1.847, "bond_order": 0.54, "charge": -0.63, "hydrogen_bonds_accepted": 0, "angle_from_the_leaving_atom": 172}]}, {"point": "saddle 2", "what": "Between the two ends of its descents, H17 moves from O16 to O1 and H38 moves from F12 to O16.", "unstable_mode_per_cm": "675i", "that_mode_mostly_changes": ["O16–H17", "O1–H17"], "free_energy_at_25_C_kJ_per_mol": {"ωB97M-V": 134.4, "PBE0-D3(BJ)": 132.5, "r²SCAN-D4": 118.9, "LC-ωPBE-D3(BJ)": 159.7, "ωB97M-V in C-PCM": 134.9}, "energy_without_thermal_terms_by_ωB97M-V_kJ_per_mol": 65.9, "note": "By ωB97M-V, with the thermal terms, it lies under a neighbouring minimum, and so is no barrier from that side.", "centre": "Ge2", "centre's_charge": 0.9, "centre's_neighbours": [{"atoms": "Ge2–Ge10", "group": "GeH₂(Ge), which leaves", "length_ang": 3.921, "bond_order": 0.05, "charge": -0.31}, {"atoms": "Ge2–O1", "group": "OH₂", "length_ang": 1.872, "bond_order": 0.66, "charge": -0.74, "hydrogen_bonds_accepted": 0, "angle_from_the_leaving_atom": 78}, {"atoms": "Ge2–Ge3", "group": "GeH₂(Ge)", "length_ang": 2.451, "bond_order": 0.94, "charge": 0.17, "angle_from_the_leaving_atom": 84}, {"atoms": "Ge2–Ge11", "group": "GeH₂(Ge)", "length_ang": 2.455, "bond_order": 0.93, "charge": 0.17, "angle_from_the_leaving_atom": 78}, {"atoms": "Ge2–F13", "group": "F", "length_ang": 1.843, "bond_order": 0.55, "charge": -0.62, "hydrogen_bonds_accepted": 0, "angle_from_the_leaving_atom": 172}], "other_changing_bonds": [{"atoms": "O1–H17", "length_ang": 1.193, "bond_order": 0.43}, {"atoms": "F12–H38", "length_ang": 1.438, "bond_order": 0.2}, {"atoms": "O16–H17", "length_ang": 1.227, "bond_order": 0.4}, {"atoms": "O16–H38", "length_ang": 1.037, "bond_order": 0.64}]}, {"point": "intermediate 3", "what": "an intermediate with the bond broken and a new group on the centre", "molecules": "Ge₁₀H₁₇OF + F⁻ + 3 H₂O", "free_energy_at_25_C_kJ_per_mol": {"ωB97M-V": 140.2, "PBE0-D3(BJ)": 140.3, "r²SCAN-D4": 128.1, "LC-ωPBE-D3(BJ)": 168.0, "ωB97M-V in C-PCM": 143.3}, "energy_without_thermal_terms_by_ωB97M-V_kJ_per_mol": 63.7, "centre": "Ge2", "centre's_charge": 0.89, "centre's_neighbours": [{"atoms": "Ge2–Ge10", "group": "GeH₂(Ge), which leaves", "length_ang": 3.878, "bond_order": 0.06, "charge": -0.3}, {"atoms": "Ge2–O1", "group": "OH₂", "length_ang": 1.908, "bond_order": 0.6, "charge": -0.69, "hydrogen_bonds_accepted": 0, "angle_from_the_leaving_atom": 78}, {"atoms": "Ge2–Ge3", "group": "GeH₂(Ge)", "length_ang": 2.453, "bond_order": 0.94, "charge": 0.18, "angle_from_the_leaving_atom": 84}, {"atoms": "Ge2–Ge11", "group": "GeH₂(Ge)", "length_ang": 2.455, "bond_order": 0.93, "charge": 0.18, "angle_from_the_leaving_atom": 79}, {"atoms": "Ge2–F13", "group": "F", "length_ang": 1.842, "bond_order": 0.55, "charge": -0.62, "hydrogen_bonds_accepted": 0, "angle_from_the_leaving_atom": 171}]}, {"point": "saddle 3", "what": "Between the two ends of its descents, H17 moves from O1 to Ge10.", "unstable_mode_per_cm": "895i", "that_mode_mostly_changes": ["O1–H17", "Ge10–H17"], "free_energy_at_25_C_kJ_per_mol": {"ωB97M-V": 132.7, "PBE0-D3(BJ)": 135.0, "r²SCAN-D4": 116.8, "LC-ωPBE-D3(BJ)": 152.0, "ωB97M-V in C-PCM": 146.5}, "energy_without_thermal_terms_by_ωB97M-V_kJ_per_mol": 75.8, "note": "By ωB97M-V, with the thermal terms, it lies under a neighbouring minimum, and so is no barrier from that side.", "centre": "Ge2", "centre's_charge": 0.94, "centre's_neighbours": [{"atoms": "Ge2–Ge10", "group": "GeH₂(Ge), which leaves", "length_ang": 4.205, "bond_order": 0, "charge": -0.19}, {"atoms": "Ge2–O1", "group": "OH₂", "length_ang": 1.864, "bond_order": 0.66, "charge": -0.73, "hydrogen_bonds_accepted": 0, "angle_from_the_leaving_atom": 42}, {"atoms": "Ge2–Ge3", "group": "GeH₂(Ge)", "length_ang": 2.453, "bond_order": 0.93, "charge": 0.16, "angle_from_the_leaving_atom": 102}, {"atoms": "Ge2–Ge11", "group": "GeH₂(Ge)", "length_ang": 2.457, "bond_order": 0.94, "charge": 0.17, "angle_from_the_leaving_atom": 80}, {"atoms": "Ge2–F13", "group": "F", "length_ang": 1.83, "bond_order": 0.58, "charge": -0.58, "hydrogen_bonds_accepted": 1, "angle_from_the_leaving_atom": 137}], "other_changing_bonds": [{"atoms": "O1–H17", "length_ang": 1.193, "bond_order": 0.43}, {"atoms": "Ge10–H17", "length_ang": 1.899, "bond_order": 0.48}]}, {"point": "the products' complex", "molecules": "Ge₁₀H₁₇OF + F⁻ + 3 H₂O", "free_energy_at_25_C_kJ_per_mol": {"ωB97M-V": 29.5, "PBE0-D3(BJ)": 49.9, "r²SCAN-D4": 31.6, "LC-ωPBE-D3(BJ)": 39.7, "ωB97M-V in C-PCM": 48.8}, "energy_without_thermal_terms_by_ωB97M-V_kJ_per_mol": -38.6, "centre": "Ge2", "centre's_charge": 0.94, "centre's_neighbours": [{"atoms": "Ge2–Ge10", "group": "GeH₃(Ge), which leaves", "length_ang": 4.251, "bond_order": 0, "charge": 0.28}, {"atoms": "Ge2–O1", "group": "OH", "length_ang": 1.803, "bond_order": 0.82, "charge": -0.89, "hydrogen_bonds_accepted": 0}, {"atoms": "Ge2–Ge3", "group": "GeH₂(Ge)", "length_ang": 2.456, "bond_order": 0.93, "charge": 0.14}, {"atoms": "Ge2–Ge11", "group": "GeH₂(Ge)", "length_ang": 2.452, "bond_order": 0.94, "charge": 0.16}, {"atoms": "Ge2–F13", "group": "F", "length_ang": 1.853, "bond_order": 0.53, "charge": -0.6, "hydrogen_bonds_accepted": 1}]}], "barrier": {"at_25_C_kJ_per_mol": {"ωB97M-V": 140.2, "PBE0-D3(BJ)": 140.3, "r²SCAN-D4": 128.1, "LC-ωPBE-D3(BJ)": 168.0, "ωB97M-V in C-PCM": 146.5}, "range_over_the_methods_kJ_per_mol": 39.9, "that_range_as_percent_of_ωB97M-V's_barrier": 28, "by_ωB97M-V_it_runs": "from the separate reactants to intermediate 3", "its_parts_by_ωB97M-V_kJ_per_mol": {"energy_in_a_vacuum": -0.3, "the_continuum": 64.0, "zero_point_energy": 10.7, "thermal_enthalpy": -5.5, "minus_T_times_entropy": 71.3}, "the_same_rise_by_the_structures'_B3LYP-D4_kJ_per_mol": 144.8}, "rates": [{"celsius": 25, "barrier_by_ωB97M-V_kJ_per_mol": 140.2, "log10_of_the_rate_per_second_with_1_mol_per_L_of_etchant": {"ωB97M-V": -11.8, "PBE0-D3(BJ)": -11.8, "r²SCAN-D4": -9.6, "LC-ωPBE-D3(BJ)": -16.6, "ωB97M-V in C-PCM": -12.9}, "log10_of_the_dilute_rate_constant_from_the_separate_reactants_by_ωB97M-V_L_per_mol_s": -11.8}, {"celsius": 80, "barrier_by_ωB97M-V_kJ_per_mol": 153.1, "log10_of_the_rate_per_second_with_1_mol_per_L_of_etchant": {"ωB97M-V": -9.8, "PBE0-D3(BJ)": -9.8, "r²SCAN-D4": -8.0, "LC-ωPBE-D3(BJ)": -13.9, "ωB97M-V in C-PCM": -10.5}}], "another_path": {"mechanism": "associative: the centre takes a new group, and the bond breaks afterwards", "points": ["the reactants' complex", "saddle 1", "intermediate 1", {"point": "held point 2", "what": "No lower saddle was found for this part, in which Ge2–Ge10 breaks. In its place this is the structure relaxed with Ge2–Ge10 held apart, from which DFT falls to the bonded side when it's let go.", "force_left_on_that_bond_eV_per_ang": 0.09, "free_energy_at_25_C_kJ_per_mol": {"ωB97M-V": 122.9, "PBE0-D3(BJ)": 129.2, "r²SCAN-D4": 116.4, "LC-ωPBE-D3(BJ)": 153.0, "ωB97M-V in C-PCM": 118.0}, "energy_without_thermal_terms_by_ωB97M-V_kJ_per_mol": 57.7, "note": "By ωB97M-V, with the thermal terms, it lies under a neighbouring minimum, and so is no barrier from that side.", "centre": "Ge2", "centre's_charge": 0.94, "centre's_neighbours": [{"atoms": "Ge2–Ge10", "group": "GeH₂(Ge), which leaves", "length_ang": 3.997, "bond_order": 0.04, "charge": -0.38}, {"atoms": "Ge2–O1", "group": "OH₂", "length_ang": 1.867, "bond_order": 0.67, "charge": -0.75, "hydrogen_bonds_accepted": 0, "angle_from_the_leaving_atom": 83}, {"atoms": "Ge2–Ge3", "group": "GeH₂(Ge)", "length_ang": 2.459, "bond_order": 0.94, "charge": 0.17, "angle_from_the_leaving_atom": 78}, {"atoms": "Ge2–Ge11", "group": "GeH₂(Ge)", "length_ang": 2.454, "bond_order": 0.94, "charge": 0.16, "angle_from_the_leaving_atom": 77}, {"atoms": "Ge2–F13", "group": "F", "length_ang": 1.826, "bond_order": 0.58, "charge": -0.61, "hydrogen_bonds_accepted": 0, "angle_from_the_leaving_atom": 178}]}, "intermediate 3", "saddle 3", "the products' complex"], "barrier_at_25_C_kJ_per_mol": {"ωB97M-V": 140.2, "PBE0-D3(BJ)": 140.3, "r²SCAN-D4": 128.1, "LC-ωPBE-D3(BJ)": 168.0, "ωB97M-V in C-PCM": 146.5}}, "net_reaction": {"about": "That bond's reaction with the neutral reagent, between separate molecules in the continuum with no explicit water, each at 1 mol/L but for water, which is pure. Against eight measured equilibria, ωB97M-V's net reactions are 28 kJ/mol (109%) too favourable for the four in which HF replaces a borate's OH, and 6 (47%) off on average for the rest. Against the NBS tables (Wagman et al., J. Phys. Chem. Ref. Data 11, Suppl. 2, 1982), ωB97M-V in SMD hydrates a lone HF 14 kJ/mol (43%) too weakly, and a water 4 kJ/mol (16%) too strongly, which by itself makes the side with HF too high.", "smiles": "F + [OH][Ge]12[GeH2][GeH]3[GeH2][GeH]([GeH2][GeH]([GeH2]3)[GeH2]1)[GeH2]2 >> [OH][Ge]1([F])[GeH2][GeH]2[GeH2][GeH]([GeH3])[GeH2][GeH]([GeH2]2)[GeH2]1", "free_energy_at_25_C_kJ_per_mol": {"ωB97M-V": -13.9, "PBE0-D3(BJ)": 2.1, "r²SCAN-D4": -11.4, "LC-ωPBE-D3(BJ)": -7.5, "ωB97M-V in C-PCM": -5.6}, "energy_without_thermal_terms_by_ωB97M-V_kJ_per_mol": -41.8}, "other_saddles_or_held_points": {"about": "These are the structures' own B3LYP-D4 energies, with no thermal terms, above the reactants' complex. None is on the paths above.", "list": [{"between": ["the reactants' complex", "an adduct"], "is_a_saddle": true, "energy_kJ_per_mol": 98.4, "changing_bonds_ang": ["Ge–F 2.51"]}, {"between": ["the reactants' complex", "intermediate 3"], "is_a_saddle": false, "energy_kJ_per_mol": 117.7, "changing_bonds_ang": ["Ge–Ge 4.00"]}, {"between": ["the products' complex", "intermediate 2"], "is_a_saddle": true, "energy_kJ_per_mol": 126.5, "changing_bonds_ang": ["O–H 1.23", "O–H 1.05", "Ge–H 1.87", "F–H 1.39"]}]}, "starts_in_the_search": 8725, "series": ["M(OH)–M′ in a ten-atom cage, as on a (111) face, in which what changes is the elements", "Ge(OH)–Ge at a corner of a ten-atom cage cut from germanium and capped with H, as on a (111) face with each etchant"], "structures_ang": {"the separate cluster": ["O -2.367 -2.558 2.099", "Ge -1.317 -1.378 1.122", "Ge 0.951 -1.684 1.972", "Ge 2.420 -0.168 0.742", "Ge 2.330 -0.697 -1.639", "Ge 0.052 -0.423 -2.472", "Ge -0.673 1.880 -2.111", "Ge -0.597 2.421 0.269", "Ge 1.684 2.134 1.089", "Ge -2.085 0.917 1.492", "Ge -1.434 -1.937 -1.259", "H -3.295 -2.496 1.823", "H 1.393 -3.155 1.782", "H 0.992 -1.381 3.489", "H 3.874 -0.337 1.261", "H 3.290 0.237 -2.418", "H 2.818 -2.147 -1.884", "H 0.004 -0.757 -3.987", "H 0.247 2.848 -2.898", "H -2.108 2.081 -2.660", "H -1.051 3.889 0.486", "H 1.761 2.498 2.593", "H 2.635 3.103 0.343", "H -2.073 1.244 3.006", "H -3.546 1.074 1.003", "H -1.014 -3.411 -1.478", "H -2.891 -1.798 -1.764"], "the reactants' complex": ["O -2.097 1.246 -0.948", "Ge -0.727 0.346 -0.069", "Ge -0.634 1.296 2.176", "Ge 1.139 0.137 3.392", "Ge 3.262 0.434 2.224", "Ge 3.126 -0.489 -0.032", "Ge 2.594 -2.868 0.105", "Ge 0.465 -3.183 1.257", "Ge 0.606 -2.243 3.505", "Ge -1.290 -2.033 0.006", "Ge 1.375 0.676 -1.274", "F -0.889 1.032 -4.931", "F -0.072 3.032 -4.189", "O -4.246 1.542 0.712", "O -1.267 3.733 -1.828", "O -2.505 -0.181 -3.236", "H -2.307 0.765 -1.790", "H -0.362 2.817 2.102", "H -1.996 1.104 2.887", "H 1.242 0.720 4.827", "H 4.392 -0.273 3.015", "H 3.632 1.937 2.165", "H 4.488 -0.300 -0.753", "H 2.527 -3.484 -1.315", "H 3.719 -3.615 0.864", "H 0.134 -4.698 1.344", "H -0.731 -2.456 4.257", "H 1.698 -2.986 4.315", "H -1.391 -2.594 -1.435", "H -2.673 -2.232 0.671", "H 1.255 0.115 -2.711", "H 1.703 2.183 -1.390", "H -0.823 3.508 -2.673", "H -3.839 1.458 1.588", "H -3.486 1.431 0.086", "H -1.576 2.863 -1.484", "H -0.468 2.053 -4.552", "H -2.099 -1.031 -3.002", "H -1.881 0.235 -3.885"], "saddle 1": ["O -1.432 -0.792 2.421", "Ge -0.089 -0.190 1.120", "Ge 2.146 0.051 2.086", "Ge 3.534 1.274 0.486", "Ge 3.334 0.256 -1.724", "Ge 1.068 0.490 -2.599", "Ge 0.399 2.837 -2.588", "Ge 0.450 3.646 -0.287", "Ge 2.782 3.595 0.427", "Ge -0.902 2.196 1.153", "Ge -0.519 -0.761 -1.219", "F -3.239 -2.176 1.788", "F 0.332 -2.398 1.319", "O -1.484 -4.217 1.306", "O -2.632 -4.549 -1.219", "O -4.082 -2.147 -0.738", "H -1.829 -0.044 2.897", "H 2.794 -1.298 2.470", "H 2.008 0.883 3.386", "H 5.013 1.200 0.953", "H 3.722 -1.242 -1.652", "H 4.335 0.926 -2.699", "H 1.016 -0.077 -4.044", "H 1.355 3.671 -3.476", "H -1.018 2.977 -3.199", "H -0.074 5.108 -0.239", "H 3.664 4.416 -0.547", "H 2.952 4.231 1.830", "H -0.888 2.819 2.580", "H -2.380 2.322 0.681", "H -0.459 -2.274 -1.514", "H -1.950 -0.275 -1.570", "H -2.238 -3.645 1.560", "H -0.729 -3.557 1.284", "H -3.182 -3.736 -1.180", "H -2.287 -1.450 2.092", "H -2.137 -4.513 -0.367", "H -3.782 -2.108 0.203", "H -3.571 -1.452 -1.182"], "intermediate 1": ["O -1.422 -0.807 2.446", "Ge -0.052 -0.277 1.103", "Ge 2.175 0.042 2.073", "Ge 3.545 1.309 0.494", "Ge 3.393 0.289 -1.718", "Ge 1.130 0.466 -2.614", "Ge 0.408 2.796 -2.610", "Ge 0.411 3.599 -0.306", "Ge 2.736 3.610 0.433", "Ge -0.917 2.107 1.113", "Ge -0.444 -0.823 -1.254", "F -3.240 -2.234 1.877", "F 0.306 -2.370 1.356", "O -1.519 -4.225 1.243", "O -2.747 -4.416 -1.266", "O -4.115 -2.009 -0.613", "H -1.826 -0.034 2.874", "H 2.856 -1.294 2.449", "H 2.012 0.857 3.382", "H 5.021 1.271 0.976", "H 3.819 -1.200 -1.643", "H 4.385 0.984 -2.685", "H 1.107 -0.101 -4.060", "H 1.358 3.653 -3.484", "H -1.004 2.907 -3.240", "H -0.152 5.048 -0.261", "H 3.609 4.456 -0.529", "H 2.874 4.246 1.839", "H -0.946 2.742 2.537", "H -2.392 2.205 0.618", "H -0.346 -2.334 -1.557", "H -1.879 -0.367 -1.627", "H -2.260 -3.652 1.540", "H -0.760 -3.581 1.245", "H -3.276 -3.595 -1.164", "H -2.252 -1.469 2.159", "H -2.222 -4.434 -0.432", "H -3.804 -2.048 0.327", "H -3.570 -1.316 -1.019"], "held point 1": ["O -1.180 -2.598 1.243", "Ge 0.397 -2.076 0.427", "Ge 1.895 -0.915 1.994", "Ge 3.492 0.448 0.741", "Ge 3.818 -0.572 -1.454", "Ge 1.837 -0.250 -2.845", "Ge 1.210 2.107 -2.917", "Ge 0.636 2.919 -0.680", "Ge 2.752 2.769 0.545", "Ge -1.134 1.615 0.516", "Ge -0.032 -1.530 -1.928", "F -3.052 -2.986 -0.189", "F 1.131 -3.746 0.313", "O -1.951 -0.699 2.933", "O -4.623 -0.404 2.303", "O -4.098 -0.448 -0.398", "H -1.477 -1.939 1.942", "H 2.612 -2.058 2.755", "H 1.054 -0.121 3.011", "H 4.828 0.371 1.531", "H 4.132 -2.082 -1.303", "H 5.043 0.073 -2.149", "H 2.113 -0.802 -4.270", "H 2.384 2.899 -3.554", "H 0.015 2.254 -3.899", "H 0.410 4.457 -0.876", "H 3.911 3.562 -0.120", "H 2.629 3.339 1.985", "H -1.766 2.918 1.203", "H -2.169 1.636 -0.715", "H -0.217 -2.894 -2.634", "H -1.366 -0.763 -2.010", "H -2.925 -0.595 2.790", "H -1.562 -0.003 2.351", "H -4.968 0.466 2.556", "H -2.230 -2.829 0.435", "H -4.498 -0.355 1.322", "H -3.358 0.174 -0.533", "H -3.691 -1.339 -0.425"], "intermediate 2": ["O 0.347 0.180 2.855", "Ge 0.751 -1.087 1.568", "Ge 2.677 -0.373 0.224", "Ge 2.537 -1.323 -2.025", "Ge 1.344 -3.450 -1.916", "Ge -1.021 -3.083 -1.436", "Ge -2.012 -1.463 -2.974", "Ge -0.857 0.690 -2.803", "Ge 1.421 0.212 -3.563", "Ge -0.803 1.768 -0.551", "Ge -1.249 -2.329 0.877", "F 1.822 2.011 3.223", "F 1.541 -2.267 2.749", "O 0.515 3.953 1.774", "O -2.146 1.116 2.718", "O -1.738 3.754 3.329", "H 1.179 1.196 3.055", "H 3.942 -0.862 0.970", "H 2.694 1.170 0.216", "H 3.998 -1.588 -2.482", "H 1.971 -4.365 -0.833", "H 1.488 -4.195 -3.267", "H -1.768 -4.443 -1.525", "H -3.514 -1.327 -2.602", "H -1.985 -2.089 -4.397", "H -1.477 1.584 -3.926", "H 1.472 -0.427 -4.978", "H 2.281 1.503 -3.653", "H -0.179 0.427 0.080", "H -2.302 1.330 -0.159", "H -1.353 -3.525 1.856", "H -2.479 -1.426 1.100", "H 1.061 3.300 2.263", "H 0.213 3.462 0.975", "H -0.597 0.516 2.803", "H -2.345 1.099 1.764", "H -2.066 2.079 2.938", "H -2.419 4.356 2.992", "H -0.943 3.917 2.760"], "saddle 2": ["O 0.828 0.023 2.804", "Ge 0.781 -1.251 1.433", "Ge 2.712 -0.859 -0.026", "Ge 2.220 -1.685 -2.272", "Ge 0.574 -3.483 -2.109", "Ge -1.609 -2.605 -1.451", "Ge -2.257 -0.739 -2.889", "Ge -0.638 1.091 -2.711", "Ge 1.419 0.157 -3.661", "Ge -0.660 1.926 -0.357", "Ge -1.511 -1.954 0.906", "F -0.327 3.278 3.667", "F 1.373 -2.645 2.483", "O -2.154 4.100 1.926", "O -1.417 0.905 3.824", "O 1.541 2.292 2.389", "H 1.239 1.114 2.550", "H 3.882 -1.628 0.635", "H 3.040 0.646 0.019", "H 3.549 -2.263 -2.830", "H 1.054 -4.552 -1.095", "H 0.451 -4.192 -3.482", "H -2.654 -3.752 -1.535", "H -3.683 -0.292 -2.468", "H -2.400 -1.303 -4.329", "H -1.124 2.151 -3.754", "H 1.255 -0.370 -5.114", "H 2.550 1.220 -3.721", "H 0.828 2.549 -0.384", "H -0.119 0.510 0.179", "H -1.822 -3.146 1.844", "H -2.454 -0.790 1.274", "H -1.479 3.845 2.604", "H -1.935 3.511 1.172", "H -0.075 0.223 3.213", "H -2.087 0.852 3.125", "H -1.085 1.846 3.800", "H 0.784 2.783 2.900", "H 1.409 2.486 1.440"], "intermediate 3": ["O 0.799 0.019 2.821", "Ge 0.776 -1.248 1.395", "Ge 2.727 -0.854 -0.038", "Ge 2.218 -1.685 -2.280", "Ge 0.579 -3.490 -2.106", "Ge -1.612 -2.624 -1.455", "Ge -2.272 -0.756 -2.884", "Ge -0.655 1.074 -2.695", "Ge 1.398 0.153 -3.665", "Ge -0.625 1.922 -0.343", "Ge -1.525 -1.942 0.894", "F -0.436 3.242 3.732", "F 1.360 -2.623 2.472", "O -2.136 4.117 1.915", "O -1.396 0.875 3.752", "O 1.608 2.391 2.435", "H 1.219 0.946 2.603", "H 3.884 -1.632 0.635", "H 3.053 0.650 0.015", "H 3.546 -2.261 -2.841", "H 1.063 -4.552 -1.087", "H 0.460 -4.202 -3.476", "H -2.650 -3.777 -1.529", "H -3.698 -0.315 -2.456", "H -2.415 -1.309 -4.329", "H -1.147 2.142 -3.725", "H 1.229 -0.381 -5.115", "H 2.524 1.221 -3.734", "H 0.854 2.554 -0.435", "H -0.057 0.515 0.199", "H -1.839 -3.109 1.859", "H -2.451 -0.757 1.238", "H -1.502 3.837 2.625", "H -1.902 3.522 1.170", "H -0.133 0.265 3.209", "H -2.056 0.821 3.043", "H -1.096 1.839 3.772", "H 0.830 2.813 2.917", "H 1.477 2.600 1.493"], "saddle 3": ["O 0.140 1.421 -1.676", "Ge 1.619 1.051 -0.604", "Ge 1.135 1.568 1.744", "Ge 0.621 -0.529 2.879", "Ge 2.465 -2.053 2.394", "Ge 2.288 -2.880 0.107", "Ge 0.145 -4.008 -0.184", "Ge -1.746 -2.478 0.058", "Ge -1.555 -1.464 2.279", "Ge -1.894 -0.899 -1.844", "Ge 2.573 -1.040 -1.472", "F -1.204 3.414 -1.064", "F 2.670 2.419 -1.215", "O 1.080 4.789 -0.701", "O -3.004 2.816 -2.947", "O -2.712 2.106 0.715", "H -0.638 0.524 -1.795", "H 0.018 2.628 1.786", "H 2.436 2.195 2.292", "H 0.617 -0.202 4.398", "H 3.818 -1.334 2.620", "H 2.423 -3.257 3.368", "H 3.458 -3.859 -0.181", "H 0.126 -4.688 -1.578", "H 0.097 -5.158 0.857", "H -2.991 -3.412 0.199", "H -1.869 -2.526 3.369", "H -2.616 -0.348 2.475", "H -3.436 -0.559 -1.780", "H -1.918 -1.956 -3.019", "H 1.902 -1.285 -2.840", "H 4.066 -0.721 -1.711", "H 0.214 4.331 -0.817", "H 1.736 4.094 -0.884", "H -3.072 1.853 -2.856", "H -0.406 2.252 -1.405", "H -2.345 3.075 -2.259", "H -2.128 2.602 0.094", "H -2.115 1.516 1.198"], "the products' complex": ["O 0.816 1.710 -2.460", "Ge 1.318 0.820 -0.974", "Ge -0.129 1.264 0.961", "Ge 0.180 -0.448 2.676", "Ge 2.265 -1.663 2.313", "Ge 2.187 -2.919 0.222", "Ge 0.218 -4.353 0.093", "Ge -1.837 -3.092 0.462", "Ge -1.713 -1.981 2.629", "Ge -2.220 -1.507 -1.346", "Ge 2.224 -1.355 -1.652", "F -0.438 3.891 -1.737", "F 2.833 1.777 -0.501", "O 1.996 4.513 -0.761", "O -2.649 2.471 -2.169", "O -1.539 4.913 0.433", "H -3.328 -0.493 -0.988", "H -1.592 1.335 0.483", "H 0.279 2.657 1.490", "H 0.237 0.270 4.051", "H 3.458 -0.676 2.281", "H 2.510 -2.633 3.495", "H 3.459 -3.801 0.105", "H 0.185 -5.053 -1.288", "H 0.333 -5.469 1.161", "H -3.034 -4.081 0.470", "H -1.560 -3.044 3.745", "H -3.024 -1.207 2.913", "H -2.645 -2.247 -2.634", "H -0.944 -0.711 -1.668", "H 1.405 -1.854 -2.861", "H 3.668 -1.077 -2.132", "H 2.392 3.632 -0.634", "H 1.099 4.318 -1.123", "H -2.545 1.688 -1.607", "H 0.330 2.545 -2.223", "H -1.831 3.002 -2.006", "H -1.243 4.340 1.156", "H -1.120 4.518 -0.374"], "held point 2": ["O -1.232 -2.382 1.382", "Ge 0.349 -1.985 0.472", "Ge 1.927 -0.852 1.980", "Ge 3.547 0.405 0.648", "Ge 3.765 -0.675 -1.533", "Ge 1.755 -0.307 -2.870", "Ge 1.190 2.065 -2.948", "Ge 0.707 2.927 -0.707", "Ge 2.863 2.741 0.441", "Ge -1.107 1.736 0.544", "Ge -0.130 -1.514 -1.888", "F -3.309 -2.467 0.287", "F 0.978 -3.698 0.410", "O -1.891 -0.504 3.109", "O -4.502 -1.159 2.425", "O -4.100 -0.116 -0.947", "H -1.412 -1.730 2.130", "H 2.597 -2.005 2.766", "H 1.131 0.011 2.976", "H 4.900 0.293 1.402", "H 4.027 -2.191 -1.355", "H 4.991 -0.091 -2.279", "H 1.970 -0.885 -4.294", "H 2.368 2.816 -3.628", "H -0.026 2.233 -3.899", "H 0.531 4.468 -0.933", "H 4.010 3.496 -0.286", "H 2.813 3.335 1.875", "H -1.575 3.077 1.290", "H -2.178 1.909 -0.643", "H -0.361 -2.900 -2.534", "H -1.444 -0.716 -1.963", "H -2.861 -0.615 2.957", "H -1.622 0.196 2.470", "H -5.019 -0.417 2.074", "H -2.286 -2.442 0.773", "H -4.207 -1.654 1.632", "H -3.761 -0.942 -0.545", "H -3.395 0.538 -0.792"]}, "run_times": ["search by a learned potential (OrbMol-v2) plus a model of solvation (39 atoms): 1,215 s on 32 vCPUs (AMD EPYC).", "convergence of saddles, with the descents to their ends, by B3LYP-D4 in C-PCM water, in PySCF, 9 runs (39 atoms): 2,778 to 8,340 s each on 32 vCPUs (AMD EPYC, Intel Xeon).", "relaxation of the lowest candidates by B3LYP-D4 in C-PCM water, in PySCF, 7 runs (29 to 39 atoms): 398 to 4,616 s each on 32 vCPUs (AMD EPYC, Intel Xeon).", "vibrations by B3LYP-D4 in C-PCM water, in PySCF, 44 runs (27 to 39 atoms): 1,517 to 6,323 s each on 32 vCPUs (AMD EPYC, Intel Xeon).", "def2-TZVPD single points in PySCF, in four functionals in SMD water, and in ωB97M-V also in C-PCM and a vacuum, 12 runs (39 atoms): 1,161 to 2,751 s each on 32 vCPUs (AMD EPYC, Intel Xeon).", "search by a learned potential (OrbMol-v2) plus a model of solvation, 3 runs (12 to 29 atoms): 43 to 627 s each on 16 vCPUs (AMD EPYC, Intel Xeon).", "relaxation of the lowest candidates by B3LYP-D4 in C-PCM water, in PySCF (27 atoms): 428 s on 16 vCPUs (AMD EPYC).", "relaxation of the lowest candidates by B3LYP-D4 in C-PCM water, in PySCF, 2 runs (2 to 12 atoms): 12 to 105 s each on 4 vCPUs (AMD EPYC).", "vibrations by B3LYP-D4 in C-PCM water, in PySCF, 2 runs (2 to 12 atoms): 7 to 189 s each on 4 vCPUs (AMD EPYC).", "search by a learned potential (OrbMol-v2) plus a model of solvation (2 atoms): 11 s on 4 vCPUs (AMD EPYC).", "def2-TZVPD single points in PySCF, in four functionals in SMD water, and in ωB97M-V also in C-PCM and a vacuum, 2 runs (27 to 29 atoms): 789 to 1,091 s each on 16 vCPUs (AMD EPYC, Intel Xeon).", "def2-TZVPD single points in PySCF, in four functionals in SMD water, and in ωB97M-V also in C-PCM and a vacuum, 2 runs (2 to 12 atoms): 11 to 116 s each on 4 vCPUs (AMD EPYC, Intel Xeon)."]}